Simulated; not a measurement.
{"material": "amorphous Sb₁₃As₆Ge₆Se₇₅", "family": "infrared chalcogenide glasses", "design": {"base": "Se", "second": "Ge", "second_percent": 6, "third": "Sb", "third_percent": 13, "fourth": "As", "fourth_percent": 6}, "nominal_atomic_percent": {"As": 6.0, "Ge": 6.0, "Sb": 13.0, "Se": 75.0}, "method": "One cell of this glass, which learned potentials quenched from the melt and DFT then relaxed. One cell's values scatter about the glass's. The melts were cooled under a load, which was chosen to bring six trial glasses near their measured densities. So fast a quench leaves more disorder than a real glass has, and the composition may really crystallise or unmix. VASP then calculated the cells in r²SCAN+rVV10 at one k-point, without spin. A cell counts as relaxed if no force is over 0.15 eV/Å. A learned potential proposes how the ions follow a strain or a field, and directions in which it slides are pinned. That can leave one cell's modulus a fifth too high. The moduli are Voigt's averages, an upper bound. Neighbours are counted within 0.4 Å of the sum of their covalent radii but not across four-membered rings, and their means are over the atoms. The mean bond length averages each kind of bond's median. The formation energy is from the elements' crystals and molecules, whose runs had their own cutoff and k-meshes, with no correction. The electrons' responses are plain r²SCAN's. The spectrum is of independent electrons on a finer mesh, with the empty bands raised by HSE06's shift. Tauc's line is fitted where α is 100,000 to 400,000 per cm. The index is at 1550 nm, from that spectrum alone. The index leaves out the defects' absorption, below the Tauc gap or under 0.25 eV in r²SCAN. A nearly gapless cell's index can be a fifth from the others'.", "check_against_measurements": {"summary": "Against measurements on chalcogenide films and glasses, this method's mean error, and its root-mean-square error in a change, were: density 3% low and 4% (32 cases, and 1 with no value); Young's modulus 14% low and 20% (32 cases); index 7% high and 11% (18 cases); dielectric constant κ 4% high and 24% (8 cases, and 2 with no value); Tauc gap 22% low and 29% (27 cases). Over amorphous materials of all sorts, they were 1% high and 2% for 50 bond lengths, and 1% high and 13% for 53 coordination numbers. Between like materials the Tauc gap did no better than predicting no change. There were too few cases to judge dielectric constant κ. No formation energy or thermal conductivity was compared.", "properties": {"density": {"bar": "met", "least_change_taken_as_resolved": "10%"}, "Young's modulus": {"bar": "missed, with an error in a change of 20%, against a bar of 13% and 44% for predicting no change", "least_change_taken_as_resolved": "22%"}, "refractive index": {"bar": "missed, with an error in a change of 11%, against a bar of 3.5% and 22% for predicting no change", "least_change_taken_as_resolved": "13%"}, "mean bond length": {"bar": "missed, with an error in a change of 2.7% among films, against a bar of 2% and 22% for predicting no change", "least_change_taken_as_resolved": "4%"}, "mean coordination number": {"bar": "missed, with an error in a change of 13% (15% among films), against a bar of 10% and 69% for predicting no change", "least_change_taken_as_resolved": "17%"}}, "failed": {"Tauc gap, between like materials": "an error in a change of 29%, against a bar of 9% and 24% for predicting no change"}}, "atoms_in_the_cell": {"As": 6, "Ge": 6, "Sb": 12, "Se": 73}, "density_g_per_cm3": 4.547, "youngs_modulus_gpa": 13.557, "mean_coordination": 2.351, "mean_bond_length_angstrom": 2.468, "formation_energy_ev_per_atom": -0.057, "bulk_modulus_gpa": 10.685, "shear_modulus_gpa": 5.26, "failures": [], "structure_from_the_learned_potential": {"cubic_cell_side_angstrom": 14.212, "positions_angstrom": {"As": [[9.581, 12.394, 0.174], [4.588, 9.935, 3.346], [5.843, 5.415, 1.928], [8.235, 8.165, 9.386], [10.829, 6.864, 13.072], [2.643, 11.734, 8.273]], "Ge": [[3.663, 5.923, 13.354], [3.781, 12.565, 1.187], [6.801, 9.838, 12.491], [14.056, 10.508, 10.122], [10.325, 6.141, 1.826], [11.28, 1.618, 9.546]], "Sb": [[4.026, 0.189, 4.028], [14.095, 14.08, 12.397], [12.507, 6.497, 4.378], [2.713, 7.423, 10.12], [11.026, 10.449, 11.427], [5.83, 11.845, 9.518], [10.492, 9.935, 3.896], [0.228, 0.606, 8.193], [0.237, 0.108, 1.782], [6.305, 9.891, 6.502], [8.838, 13.44, 3.282], [4.298, 4.232, 8.127]], "Se": [[9.571, 7.203, 3.787], [9.612, 0.152, 10.569], [4.357, 12.387, 13.078], [7.791, 11.593, 11.282], [2.691, 2.576, 9.43], [7.297, 9.95, 0.601], [7.008, 1.198, 5.426], [3.143, 13.904, 7.572], [11.242, 12.76, 12.724], [9.073, 1.653, 0.211], [5.234, 7.152, 0.375], [7.398, 12.022, 7.484], [2.948, 3.027, 6.147], [2.595, 10.802, 2.212], [8.801, 6.255, 0.064], [13.747, 3.229, 5.11], [13.371, 9.527, 12.157], [9.631, 9.959, 0.383], [7.341, 5.981, 8.873], [0.541, 5.966, 10.175], [4.28, 11.125, 5.426], [6.866, 6.124, 6.567], [12.102, 11.613, 9.366], [0.441, 12.328, 0.26], [7.536, 7.744, 11.659], [8.529, 4.67, 5.637], [4.421, 5.658, 11.146], [9.833, 13.789, 5.614], [1.21, 8.478, 5.001], [11.518, 12.125, 5.639], [8.104, 10.942, 3.827], [11.231, 3.938, 2.116], [13.464, 1.658, 0.0], [11.779, 4.266, 5.841], [7.688, 0.637, 9.3], [3.177, 6.528, 7.728], [8.037, 2.759, 6.905], [0.874, 13.731, 5.765], [0.772, 3.133, 7.239], [2.097, 2.949, 11.693], [9.565, 3.959, 11.515], [3.608, 4.568, 2.394], [2.934, 0.63, 1.551], [12.221, 7.192, 0.853], [9.359, 2.549, 2.351], [6.097, 6.954, 3.712], [5.93, 1.435, 12.422], [11.586, 4.645, 12.508], [0.215, 5.854, 12.531], [10.06, 9.192, 6.393], [5.374, 2.455, 4.161], [1.75, 7.353, 13.455], [2.412, 0.71, 12.287], [4.393, 10.104, 12.534], [13.142, 13.301, 4.334], [11.976, 0.991, 7.394], [11.049, 12.889, 2.027], [10.132, 3.716, 9.255], [0.779, 6.123, 5.148], [3.378, 3.785, 0.163], [10.592, 7.582, 9.898], [5.283, 9.368, 8.895], [6.616, 2.429, 10.372], [13.584, 9.113, 3.678], [1.612, 12.012, 10.546], [13.274, 2.105, 10.676], [5.711, 13.123, 2.454], [0.611, 9.092, 8.389], [0.649, 11.208, 7.022], [11.366, 6.231, 8.115], [6.926, 2.711, 14.053], [3.763, 7.761, 3.962], [12.11, 8.031, 6.653]]}}, "structure_relaxed_by_dft": {"cubic_cell_side_angstrom": 14.362, "positions_angstrom": {"As": [[9.598, 12.476, 0.239], [4.594, 10.135, 3.398], [5.89, 5.596, 1.903], [8.283, 8.334, 9.523], [10.849, 7.034, 13.135], [2.591, 11.741, 8.428]], "Ge": [[3.706, 6.019, 13.456], [3.813, 12.746, 1.166], [6.809, 10.011, 12.631], [14.154, 10.579, 10.31], [10.511, 6.194, 1.769], [11.472, 1.664, 9.623]], "Sb": [[4.253, 0.33, 3.95], [14.208, 0.031, 12.42], [12.644, 6.365, 4.483], [2.745, 7.506, 10.23], [11.109, 10.584, 11.639], [5.918, 12.108, 9.683], [10.584, 9.708, 3.806], [0.258, 0.532, 8.188], [0.229, 0.202, 1.708], [6.25, 10.05, 6.641], [8.826, 13.236, 3.575], [4.312, 4.336, 8.246]], "Se": [[9.638, 7.159, 3.745], [9.889, 0.14, 10.7], [4.323, 12.575, 13.174], [7.872, 11.754, 11.469], [2.742, 2.622, 9.495], [7.27, 10.051, 0.605], [7.252, 1.389, 5.094], [3.197, 13.904, 7.778], [11.398, 12.788, 13.056], [9.235, 1.66, 0.36], [5.264, 7.303, 0.313], [7.442, 12.153, 7.595], [2.99, 3.074, 6.253], [2.617, 11.013, 2.245], [8.903, 6.273, 0.059], [13.899, 3.148, 5.235], [13.435, 9.532, 12.298], [9.597, 10.034, 0.403], [7.384, 6.143, 9.007], [0.573, 6.061, 10.276], [4.253, 11.307, 5.496], [6.925, 6.197, 6.702], [12.214, 11.733, 9.575], [0.54, 12.61, 0.174], [7.591, 7.916, 11.808], [8.6, 4.756, 5.812], [4.508, 5.774, 11.244], [10.03, 13.554, 5.825], [1.047, 8.534, 5.067], [11.833, 12.075, 5.6], [8.159, 10.737, 3.922], [11.495, 4.037, 2.1], [13.62, 1.775, 14.29], [11.978, 4.228, 6.04], [7.936, 0.57, 9.462], [3.125, 6.607, 7.816], [8.02, 2.745, 6.887], [0.908, 13.829, 5.825], [0.832, 3.128, 7.345], [2.202, 3.055, 11.762], [9.713, 3.941, 11.646], [3.674, 4.703, 2.304], [2.999, 0.668, 1.552], [12.273, 7.42, 0.76], [9.661, 2.592, 2.449], [5.995, 7.05, 3.795], [6.144, 1.401, 12.648], [11.707, 4.841, 12.517], [0.278, 5.87, 12.645], [10.184, 9.25, 6.369], [5.538, 2.619, 3.93], [1.777, 7.412, 13.576], [2.408, 0.812, 12.389], [4.4, 10.304, 12.597], [13.328, 13.489, 4.404], [12.127, 0.947, 7.467], [10.983, 12.964, 2.157], [10.18, 3.692, 9.353], [0.826, 6.156, 5.053], [3.518, 3.857, 0.1], [10.643, 7.688, 10.02], [5.312, 9.622, 9.083], [6.776, 2.32, 10.551], [13.559, 9.076, 3.68], [1.556, 12.103, 10.703], [13.44, 2.243, 10.759], [5.823, 13.296, 2.349], [0.507, 9.173, 8.525], [0.567, 11.24, 7.182], [11.416, 6.356, 8.248], [7.139, 2.777, 14.192], [3.757, 7.947, 3.991], [12.205, 8.068, 6.734]]}}, "run_times": ["melt and quench on a learned NEP in LAMMPS, and an anneal on PET-MAD-S 1.6, 6 runs (97 to 103 atoms): 964 to 1,036 s each on 4 vCPUs (AMD EPYC, Intel Xeon).", "r²SCAN+rVV10 relaxation in VASP, 6 runs (97 to 103 atoms): 667 to 2,667 s each on 16 vCPUs (AMD EPYC, Intel Xeon).", "r²SCAN response to a field in VASP, 3 runs (97 to 103 atoms): 2,501 to 3,424 s each on 16 vCPUs (AMD EPYC).", "r²SCAN+rVV10 force constants in VASP, 3 runs (97 to 103 atoms): 457 to 813 s each on 16 vCPUs (AMD EPYC, Intel Xeon).", "r²SCAN+rVV10 elastic constants in VASP, 6 runs (97 to 103 atoms): 778 to 1,547 s each on 16 vCPUs (AMD EPYC, Intel Xeon).", "HSE06 levels in VASP, 4 runs (97 to 103 atoms): 211 to 312 s each on 16 vCPUs (AMD EPYC, Intel Xeon).", "r²SCAN optical spectrum in VASP, 4 runs (97 to 103 atoms): 482 to 912 s each on 16 vCPUs (AMD EPYC).", "r²SCAN response to a field in VASP, with no result: 116 s on 16 vCPUs (AMD EPYC)."]}